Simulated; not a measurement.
{"formula": "AuSe", "space_group": "C2/m", "property": "an error bar on a formation energy", "method": {"name": "BEEF-vdW's ensemble, starting from the crystal as relaxed in r²SCAN+rVV10", "program": "VASP 6.6.1", "settings": {"compare": "elements"}, "run_in": "BEEF-vdW", "as_run": ["Energies in BEEF-vdW, by VASP. Each spread is one standard deviation over its ensemble of functionals, with the structures and densities held.", "The crystal was relaxed again in BEEF-vdW, and its volume grew by 15.4%."], "by_quantity": ["formation energy: BEEF-vdW, with its ensemble's spread"], "in_general": "The crystal, its elements and competing phases are relaxed in BEEF-vdW, a trained functional with an ensemble of variants (Wellendorff et al., 2012). Of our 124 nonmagnetic compounds, 65% had a measured enthalpy within one spread. BEEF-vdW's formation enthalpies were 0.18 eV per atom too shallow for insulators, 0.12 for carbides, nitrides and borides, and about right for intermetallics. The spread misses errors that all variants share, as in NiO. VASP gives the energies, their parts, forces and stresses, and ASE makes the ensemble's members from the parts. Our own scripts step the structures to their minima, take differences between phases, and work out the members' spread and shares.", "caveats": ["Another known form has the same space group, so a measurement may be of that."]}, "notes": ["Energies in BEEF-vdW, by VASP. Each spread is one standard deviation over its ensemble of functionals, with the structures and densities held.", "It wasn't set against any competing phase."], "caution": "Some of these results are doubtful; see the notes after them.", "values": {"formation_energy_in_BEEF-vdW_in_eV_per_atom": "-0.102 (relaxed again to an a axis 9% longer than its ground state's)", "spread_of_the_formation_energy_over_BEEF-vdW's_ensemble_in_eV_per_atom": "0.073 (relaxed again to an a axis 9% longer than its ground state's)"}, "structure": {"cell": {"a": 8.332, "b": 3.685, "c": 6.345, "beta": 105.82}, "sites": [["Au", "2a", 0, 0, 0], ["Au", "2d", 0, 0.5, 0.5], ["Se", "4i", 0.1594, 0, 0.7312]], "relaxed_in": "r²SCAN+rVV10", "starting_structure": "a measured one from the Crystallography Open Database"}, "notes_on_the_results": {"notes": ["The crystal was relaxed again in BEEF-vdW, and its volume grew by 15.4%.", "Formation energy: −0.102 eV per atom, with a spread of 0.073, from fcc Au (space group Fm-3m) and trigonal Se (space group P3_121).", "In BEEF-vdW the crystal relaxed again to an a axis 9% longer than its ground state's. So a difference from a value for the ground state's structure may be partly the structure's."], "on_the_method": {"uncertainty_of_the_calculation": {"formation energy": "0.07 eV per atom"}}}, "run_times": {"this_calculation": ["VASP, BEEF-vdW single point, 2 runs (4 atoms): 16 s (50 k-points, light settings) and 41 s (240 k-points) on 16 vCPUs (Intel Xeon).", "The learned potential PET-OMat, finite-difference Hessian to precondition DFT's relaxation, 3 runs (4 atoms): 8 to 13 s each on 4 vCPUs (AMD EPYC), summing to 30 s.", "VASP, BEEF-vdW relaxation, 3 runs (4 atoms): from 75 s (100 k-points, 3 steps) to 2.6 min (98 k-points, 7 steps) on 16 vCPUs, summing to 6.4 min.", "VASP, BEEF-vdW single point with its error ensemble, 3 runs: from 13 s (1 atom, 18×18×18 k-mesh) to 47 s (4 atoms, 192 k-points) on 16 vCPUs (AMD EPYC), summing to 74 s.", "Together these used 2.3 vCPU-hours."]}}